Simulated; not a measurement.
{"formula": "CaY2Se4", "space_group": "Imma", "property": "effective masses", "method": {"name": "r²SCAN+rVV10 without spin–orbit coupling or phonons, as the bare bands' conductivity masses, averaged over each edge's carriers at 300 K", "program": "The DFT code and BoltzTraP2 26.3.1", "known_error": "In our tests against HSE06 with spin–orbit coupling, r²SCAN's mean masses were 8% off for the electrons of 12 semiconductors and 13% off for the holes of nine, which were mostly too light."}, "notes": ["A carrier's mass is the harmonic mean over directions.", "The distance to the next band is the least at one k-point, among the states within 0.1 eV of the edge.", "The remaining notes are on the crystal's structure and ground state.", "The gap in r²SCAN+rVV10 is typically 20 to 30% too narrow, by our tests."], "caution": "The crystal's structure or ground state is in some doubt; see the notes after the results.", "structure": {"cell": {"a": 8.254, "b": 8.269, "c": 11.444}, "sites": [["Ca", "4a", 0, 0, 0], ["Y", "4b", 0, 0, 0.5], ["Y", "4c", 0.25, 0.25, 0.25], ["Se", "8h", 0, 0.0113, 0.2534], ["Se", "8i", 0.2434, 0.25, 0.5011]], "relaxed_in": "r²SCAN+rVV10", "starting_structure": "a calculated one from the Alexandria database"}, "values": {"electron_mass_mₑ": 0.43, "electron_masses_by_direction_mₑ": {"along b": 0.3, "along a": 0.32, "along c": 1.9}, "electron_density_of_states_mass_mₑ": 0.54, "effective_density_of_conduction_states_at_300_K_per_cm3": 1e+19, "conduction_bottom_at": "Γ", "distance_to_the_next_conduction_band_eV": 0.09, "hole_mass_mₑ": 0.96, "hole_masses_by_direction_mₑ": {"along b": 0.57, "along c": 1.1, "along a": 2.2}, "hole_density_of_states_mass_mₑ": 1.1, "effective_density_of_valence_states_at_300_K_per_cm3": 3e+19, "valence_top_at": "Γ", "distance_to_the_next_valence_band_eV": 0.02}, "ground_state": {"method": "r²SCAN+rVV10", "program": "dft", "energy_above_hull_meV_per_atom": 18, "magnetic_order": "none"}, "notes_on_the_results": {"notes": ["The remaining notes are on the crystal's structure and ground state.", "The crystal lies 18 meV per atom above another structure of this formula, one built by analogy with a form of CaY₂S₄, in space group Pnma."]}, "run_times": {"this_property": ["r²SCAN+rVV10 single point with band energies, 6 runs (14 atoms, 3×3×3 k-mesh): from 10 s (bands at 27 k-points) to 30 s (bands at 320 k-points) on 16 vCPUs (AMD EPYC), summing to 2.3 min.", "BoltzTraP2, band interpolation and Boltzmann transport (14 atoms, 6 bands, 589 irreducible k-points): 10 s on 4 vCPUs (Intel Xeon).", "Together these used 38 vCPU-minutes."]}}